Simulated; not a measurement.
{"formula": "Ag2Hg7P8Br6", "space_group": "C2/m", "property": "effective masses", "method": {"name": "r²SCAN without spin–orbit coupling or phonons, as the bare bands' conductivity masses, averaged over each edge's carriers at 300 K", "program": "The DFT code and BoltzTraP2 26.3.1", "known_error": "In our tests against HSE06 with spin–orbit coupling, r²SCAN's mean masses were 8% off for the electrons of 12 semiconductors and 13% off for the holes of nine, which were mostly too light."}, "notes": ["A carrier's mass is the harmonic mean over directions.", "The distance to the next band is the least at one k-point, among the states within 0.1 eV of the edge.", "Coordinates of k are in the reciprocal axes of the conventional cell.", "The remaining notes are on the crystal's structure and ground state.", "r²SCAN puts Cu's and Ag's filled d levels too high, so such a compound's gap is typically 0.6 to 1.1 eV too narrow, and can close."], "structure": {"cell": {"a": 12.947, "b": 11.004, "c": 8.174, "beta": 101.17}, "sites": [["Ag", "4e", 0.25, 0.25, 0], ["Hg", "2c", 0, 0, 0.5], ["Hg", "4i", 0.2724, 0, 0.3701], ["Hg", "8j", 0.0511, 0.3186, 0.2637], ["P", "4i", 0.0862, 0, 0.2463], ["P", "4i", 0.4367, 0, 0.568], ["P", "8j", 0.0808, 0.1569, 0.0764], ["Br", "4i", 0.3549, 0, 0.0423], ["Br", "8j", 0.1575, 0.2057, 0.6481]], "relaxed_in": "r²SCAN", "starting_structure": "a measured one from the Crystallography Open Database"}, "values": {"electron_mass_mₑ": 0.57, "electron_masses_by_direction_mₑ": {"along b": 0.37, "at 14° from the normal to the ab plane": 0.47, "at 14° from a": 2.5}, "electron_density_of_states_mass_mₑ": 0.99, "effective_density_of_conduction_states_at_300_K_per_cm3": 2.5e+19, "conduction_bottom_at": "near k = (0.81, 0, −0.43)", "distance_to_the_next_conduction_band_eV": 0.68, "hole_mass_mₑ": 0.83, "hole_masses_by_direction_mₑ": {"along c": 0.44, "normal to the bc plane": 1.4, "along b": 1.6}, "hole_density_of_states_mass_mₑ": 1.6, "effective_density_of_valence_states_at_300_K_per_cm3": 5e+19, "valence_top_at": "near k = (0, 0.53, 0.5)", "distance_to_the_next_valence_band_eV": 0.46}, "ground_state": {"method": "r²SCAN", "program": "dft", "energy_above_hull_meV_per_atom": 0, "magnetic_order": "none"}, "run_times": {"this_property": ["r²SCAN single point with band energies, 6 runs (23 atoms, 18 k-points): from 17 s (bands at 34 k-points) to 62 s (bands at 320 k-points) on 16 vCPUs (AMD EPYC), summing to 3.9 min.", "r²SCAN single point with band energies (23 atoms, 18 k-points, bands at 2 k-points): 19 s on 4 vCPUs (AMD EPYC).", "BoltzTraP2, band interpolation and Boltzmann transport (23 atoms, 3 bands, 602 irreducible k-points): 14 s on 4 vCPUs (AMD EPYC).", "Together these used 64 vCPU-minutes."]}}